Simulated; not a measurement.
{"formula": "CsTl2NpBr8", "space_group": "P2/m", "property": "relaxed structure and formation energy", "method": {"name": "r²SCAN+rVV10", "program": "dft", "known_error": "On compounds of Pa to Cm in our tests, with or without rVV10, it missed over 50 measured formation enthalpies by 0.07 to 0.08 eV per atom and 147 volumes by 2.2% on average."}, "notes": ["A learned potential took the relaxation's first steps, and DFT finished it. No distortion of lower symmetry was looked for, except any that an order of spins or orbitals brings, so the crystal may be unstable against one.", "The values with spin–orbit coupling rest on a further run, with no atom moved and the spins started along c. All the others leave it out. With Pa to Cm we haven't tested the coupling's effect on the formation energy against measurement, and it can differ much between functionals and between programs.", "The hull is built from a list of measured and predicted phases of these elements, in the same method. Most of those were relaxed by a learned potential and then loosely by DFT, which in a few left the potential's cell as it was.", "In our tests the cohesive energies of Th to Cm missed by up to 1 eV per atom.", "Without spin–orbit coupling, which lowers free atoms of Tl, Pb, Bi and Po, the cohesive energy is too high.", "A label such as Br1 counts that element's sites, in the structure's order.", "The formation energy is relative to bcc Cs, hcp Tl, α-Np and solid Br₂.", "Our list of phases has no other structure of this formula, so none was compared.", "A partly filled 5f shell has several states in r²SCAN, and a calculation can end in one that is up to 0.1 eV per atom above the lowest, with another gap and another ranking of the magnetic orders.", "The moments on neptunium are the spins alone, without the orbital moment, which opposes the spin and is usually as large or larger. The real moments on neptunium, and their order, may be quite different, or they may vanish.", "Neptunium has no stable isotope, so this crystal is radioactive.", "r²SCAN+rVV10 can give a metal moments that are too large, or that the real one lacks, and can choose the wrong order."], "caution": "Some of these results are doubtful; see the notes after them.", "values": {"formation_energy_eV_per_atom": -1.313, "energy_above_hull_meV_per_atom": 110, "cohesive_energy_eV_per_atom": 3.17, "band_gap_eV": 0.0, "states_at_fermi_level_per_eV_per_atom": 0.24, "unenhanced_sommerfeld_coefficient_mJ_per_K2_per_mol_of_atoms": 0.56, "density_g_per_cm3": 5.37, "volume_Å3_per_atom": 36.57, "magnetic_order": "antiferromagnetic", "kind_of_order_is_decided_in_this_method": false, "net_moment_μB_per_formula_unit": 0.0, "formation_energy_with_spin_orbit_eV_per_atom": -1.287, "band_gap_with_spin_orbit_eV": 0.0, "states_at_fermi_level_with_spin_orbit_per_eV_per_atom": 0.27, "dimensions_of_bonding": 3, "is_polar": false, "nearest_neighbours_Å": {"Np–Br": 2.75, "Tl–Br": 3.03, "Cs–Br": 3.59}, "neighbours": {"Cs": "8 Br (4 at 3.59, 2 at 3.65 and 2 at 4.02 Å) [2 more Br at 4.74 Å]", "Tl": "6 Br (2 at 3.03, 2 at 3.23 and 2 at 3.29 Å)", "Np": "6 Br (2 at 2.75 and 4 at 2.76 Å) [NpBr₆ octahedron]", "Br1": "2 Tl at 3.03 Å (102° apart) and 2 Cs at 3.65 and 4.02 Å", "Br2": "1 Np at 2.75 Å and 2 Tl at 3.29 Å", "Br3": "1 Np at 2.76 Å, 1 Tl at 3.23 Å and 1 Cs at 3.59 Å"}, "lowest_mixture_of_other_formulas": [{"formula": "Cs2NpBr6", "space_group": "Fm-3m", "share_of_atoms": 0.375, "formation_energy_eV_per_atom": -1.94, "structure_is_from": "the Materials Project"}, {"formula": "Tl2NpBr6", "space_group": "P2_1/c", "share_of_atoms": 0.375, "formation_energy_eV_per_atom": -1.379, "structure_is_from": "Alexandria"}, {"formula": "Tl2Br3", "space_group": "C2/c", "share_of_atoms": 0.139, "formation_energy_eV_per_atom": -0.826, "structure_is_from": "the Materials Project"}, {"formula": "TlBr3", "space_group": "C2/m", "share_of_atoms": 0.111, "formation_energy_eV_per_atom": -0.577, "structure_is_by_analogy": true}], "energy_above_that_mixture_meV_per_atom": 110}, "structure": {"cell": {"a": 6.381, "b": 10.011, "c": 7.598, "beta": 115.32}, "sites": [["Cs", "1a", 0, 0, 0], ["Tl", "2l", 0.5, 0.2344, 0.5], ["Np", "1b", 0, 0.5, 0], ["Br", "2m", 0.6226, 0, 0.3099], ["Br", "2n", 0.4681, 0.5, 0.2355], ["Br", "4o", 0.0401, 0.3022, 0.763]], "relaxed_in": "r²SCAN+rVV10", "before_relaxation": {"source": "a calculated one from the Alexandria database", "space_group": "P2/m", "cell": {"a": 6.807, "b": 10.28, "c": 7.955, "beta": 93.81}, "sites": [["Cs", "1a", 0, 0, 0], ["Tl", "2l", 0.5, 0.2232, 0.5], ["Np", "1b", 0, 0.5, 0], ["Br", "2m", 0.4668, 0, 0.2491], ["Br", "2n", 0.3343, 0.5, 0.1968], ["Br", "4o", 0.1398, 0.3136, 0.7985]]}}, "notes_on_the_results": {"notes": ["The states at the Fermi level are averaged over about 0.1 eV. Its bands overlap so little that this average may be what gives it most of them, so they and the Sommerfeld coefficient are only rough.", "The crystal's relaxation moved far from the starting structure.", "Through its 6 Br, Tl shares edges with 2 Tl and 2 Np. Through its 6 Br, Np shares edges with 4 Tl. That count leaves out Cs.", "The magnetic order is undecided, since the lowest states are too close to rank with confidence.", "Any gap is under 0.05 eV, as the valence and conduction bands touch or nearly do. r²SCAN puts the filled 5f levels of neptunium too high and the empty ones too low, which can close a gap. Such salts are usually insulators, so the real crystal may well have a gap.", "With spin–orbit coupling it has no gap, as the valence and conduction bands overlap by at least 0.03 eV. Without it there is none, as they touch."]}, "run_times": {"relaxation_and_ground_state": ["The learned potential PET-OMat, first guess at the structure, which DFT may not use (12 atoms): 8 s on 4 vCPUs (AMD EPYC).", "r²SCAN+rVV10 single point, 2 runs (12 atoms): 22 s (48 k-points, light settings) and 91 s (24 k-points, spin-polarised) on 4 vCPUs (AMD EPYC).", "r²SCAN+rVV10 single point, 19 runs (spin-polarised, light settings): from 21 s (12 atoms, 60 k-points) to 89 s (24 atoms, 28 k-points) on 16 vCPUs, summing to 11 min.", "r²SCAN+rVV10 relaxation, 5 runs (spin-polarised): from 82 s (12 atoms, 210 k-points, 2 steps) to 6.4 min (12 atoms, 36 k-points, 22 steps) on 16 vCPUs, summing to 16 min.", "r²SCAN+rVV10 single point with band energies, 3 runs (24 atoms, 112 k-points, spin-polarised): from 93 s (bands at 40 k-points) to 2.9 min (bands at 120 k-points) on 16 vCPUs (AMD EPYC), summing to 6.0 min.", "r²SCAN+rVV10 single point with density of states (24 atoms, 24 k-points, 192-point k-mesh for the density of states, spin-polarised): 64 s on 16 vCPUs (AMD EPYC).", "r²SCAN+rVV10+SOC single point with density of states (24 atoms, 24 k-points, 192-point k-mesh for the density of states): 28 min on 16 vCPUs (Intel Xeon).", "r²SCAN+rVV10+SOC single point with band energies (24 atoms, 24 k-points, bands at 12 k-points): 9.6 min on 16 vCPUs (AMD EPYC).", "Together these used 19 vCPU-hours."]}}